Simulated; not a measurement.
{"formula": "Rb3CaMg2Br9", "space_group": "P-3m1", "property": "electric field gradients and quadrupole couplings", "method": {"name": "r²SCAN+rVV10", "program": "dft", "known_error": "In our tests on 74 crystals, 83 quadrupole couplings of various elements lay typically 10% from the measured ones, and within 25% four times in five, though small ones can be far off."}, "notes": ["The gradients are for atoms at rest. Vzz is the tensor's principal value of largest size. A coupling is the size of eQVzz/h, for the isotope's tabulated quadrupole moment Q (Stone, IAEA, INDC(NDS)-0833, 2021). A site's number counts its element's sites in the structure's order.", "The remaining notes are on the crystal's structure and ground state.", "The gap of a halide in r²SCAN+rVV10 is typically 25 to 35% too narrow, by our tests."], "structure": {"cell": {"a": 7.629, "c": 9.369}, "sites": [["Rb", "1a", 0, 0, 0], ["Rb", "2d", "1/3", "2/3", 0.3289], ["Ca", "1b", 0, 0, 0.5], ["Mg", "2d", "1/3", "2/3", 0.8401], ["Br", "3e", 0.5, 0, 0], ["Br", "6i", 0.172, 0.828, 0.6756]], "relaxed_in": "r²SCAN+rVV10", "starting_structure": "a calculated one from the Alexandria database"}, "values": {"sites": {"Rb1": {"Vzz_1e21_V_per_m2": 0.048, "asymmetry": 0.0, "isotope": "87Rb", "quadrupole_coupling_size_MHz": 0.155, "highest_NQR_line_MHz": 0.077}, "Rb2": {"Vzz_1e21_V_per_m2": 0.037, "asymmetry": 0.0, "isotope": "87Rb", "quadrupole_coupling_size_MHz": 0.12, "highest_NQR_line_MHz": 0.06}, "Ca": {"Vzz_1e21_V_per_m2": -0.199, "asymmetry": 0.0, "isotope": "43Ca", "quadrupole_coupling_size_MHz": 0.196, "highest_NQR_line_MHz": 0.042}, "Mg": {"Vzz_1e21_V_per_m2": 0.028, "asymmetry": 0.0, "isotope": "25Mg", "quadrupole_coupling_size_MHz": 0.133, "highest_NQR_line_MHz": 0.04}, "Br1": {"Vzz_1e21_V_per_m2": 18.2, "asymmetry": 0.01, "Vzz_axis": "towards a neighbouring Mg", "isotope": "79Br", "quadrupole_coupling_size_MHz": 136, "highest_NQR_line_MHz": 68.0}, "Br2": {"Vzz_1e21_V_per_m2": 12.5, "asymmetry": 0.02, "Vzz_axis": "along its bonds to Ca and Mg", "isotope": "79Br", "quadrupole_coupling_size_MHz": 93.5, "highest_NQR_line_MHz": 46.7}}}, "ground_state": {"method": "r²SCAN+rVV10", "program": "dft", "energy_above_hull_meV_per_atom": 26, "magnetic_order": "none"}, "notes_on_the_results": {"notes": ["By Löwdin's projections, Br1's p orbital along the axis of Vzz holds 1.85 electrons, and the two across it 1.96 each on average; Br2's p orbital along the axis of Vzz holds 1.82 electrons, and the two across it 1.93 each on average. These counts move charge from anions to cations, so they compare only between sites with like neighbours, and to about 0.03 electron. In our tests an imbalance of under 0.2 electron followed the gradient poorly."]}, "run_times": {"this_property": ["r²SCAN+rVV10 single point with electric field gradients (15 atoms, 100 k-points): 22 s on 4 vCPUs (Intel Xeon).", "r²SCAN+rVV10 single point (15 atoms, 100 k-points): 27 s on 4 vCPUs (Intel Xeon).", "Together these used 3.3 vCPU-minutes."]}}